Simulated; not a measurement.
{"series": "XPS lines: interstitial H in a stack of amorphous Al₂O₃ on amorphous InGaZn₄O₇, by its depth at interface 1, amorphous InGaZn₄O₇ under amorphous Al₂O₃", "what_changes": "its depth. The atom with the hole differs too, as each member says", "about": "These values are gathered from the members' own records, and the series may have further members that aren't given here. A pair of members is compared in the methods that have both. The methods disagree on it if two put it in opposite orders, each by more than any stated margin, and it's otherwise too close to tell if one is within that margin. Signs are counted likewise. A percentage is null where the mean size is within the margin. Agreement between methods doesn't show that they're right.", "quantities": [{"quantity": "the change that the defect makes in an atom's O 1s binding energy, in eV, with the defect in charge +1", "methods_and_checks": ["XPS binding energies by ΔSCF in VASP 6.6.1, with plane waves to 420 eV and PAW potentials, in the screened hybrid HSE06, the meta-GGA r²SCAN and the GGA PBEsol, each self-consistent. A binding energy is the total energy with one core electron taken from one atom, less the ground state's, with the atoms held. The valence electrons relax about the hole. The hole is spherical and has no spin, and the other core electrons are frozen, so there are no multiplets, spin–orbit splittings, satellites or widths. The structures were relaxed beforehand in our DFT code's HSE06. The runs have the one k-point (¼, ¼, ¼). The electron leaves the cell, and the hole's periodic images are removed by this study's own solution of Komsa and Pasquarello's model, with the layers' calculated optical permittivities. That leaves a lone hole at its nearest interface, with the thick layer on each side going on for ever, and with any layer of under 8.5 Å between them as it is. No layer has free carriers. The defect has the lowest form that a search found near its site, from starts that were built by rule or proposed by learned potentials. It's named as it was built, and its bonds show what it became. Only a few of the added and near atoms have a hole. Most near ones were picked for a bond to an added atom or for the largest change of their potential in our DFT code, so they aren't typical. Each charge has the spin that a search for lower electronic states found in our DFT code, and keeps it with the hole. Of the charges that stayed at the defect, those given are up to three that HSE06 has lowest as the Fermi level crosses the upper half of the gap of amorphous InGaZn₄O₇, with the one at its top, and the neutral one of a bare O vacancy. None under −4 was tried, and those over +4 only for some impurities and added protons. The defect's own images are removed by that model too, with static permittivities, and its cell is lined up with the clean stack at the far atoms. Each binding energy is calculated as a difference from the same line in a gas, and put on an absolute scale by the measured O 1s at 539.9 eV in H₂O (as given in Huang, J. Chem. Theory Comput., 20, 7990, 2024). A shift uses no measured value. The valence edge of amorphous InGaZn₄O₇ is its bulk's, at the layer's middle in the clean stack, in each functional's own bands, and a crystal's includes spin–orbit coupling. Its distance from this cell's last filled level is our DFT code's, with r²SCAN's for PBEsol. A measurement from the Fermi level is higher by that level's height over the edge. Against measurements, this study's HSE06 values (r²SCAN's at metals) were off on average by 0.32 eV (28.4%) in 55 shifts of atoms at interfaces or defects (with the right sign in 50 of the 51 of 0.3 eV or more), 0.33 eV (12.1%) in 16 shifts between layers (with the right sign in 16 of the 16 of 0.3 eV or more) and 0.42 eV (42% of a typical shift of 1 eV) in 38 lines counted from another element's or from a metal's Fermi level. Our marks are 25% with nine right signs in ten for each of the first two groups, and 0.5 eV for the third. By those, the first misses. Without GeO₂'s values, whose miss led us to change Ge's PAW file, the first group was 0.29 eV (26.6%) off, and the first misses. 49 more measured values have no calculated one. A measured peak's assignment to a bonding is itself often inferred, and some were measured on another shell, as Ga's and Ge's 3d. Of the shifts in the first two groups, O's 12 were 0.50 eV (32.1%) off. As a test of the frozen core, HSE06's shifts between gas molecules were set against all-electron ΔSCF in PySCF: O 1s was, on average over 15 shifts, 0.02 eV (1%) off. Each value is one atom's, in one small model, and atoms of one bonding differ by a few tenths of an eV in a glass. The core is frozen but for the hole."], "members": [{"member": "interstitial H, 1.1 Å into the amorphous Al₂O₃ from interface 1: O228, bonded to the added H, with bonds to three Al and one H", "HSE06": 3.23, "r²SCAN": 3.2, "PBEsol": 3.0}, {"member": "interstitial H, 6.9 Å into the amorphous InGaZn₄O₇ from interface 2: O88, bonded to the added H, with bonds to two Zn, one H and one In", "note": "With the defect in charge +1, O88 lies 2.2 Å from its own site in the clean stack.", "HSE06": 1.99, "r²SCAN": 1.93, "PBEsol": 1.68}], "agreement": {"margin": 0.1, "all methods": {"on_each_member's_sign": {"agree": 2, "disagree": 0}, "on_each_pair's_order": {"agree": 1, "disagree": 0}}, "r²SCAN against HSE06": {"on_each_member's_sign": {"agree": 2, "disagree": 0}, "on_each_pair's_order": {"agree": 1, "disagree": 0}, "mean_difference": -0.045, "mean_absolute_difference_as_percent_of_the_mean_size": 1.7, "mean_absolute_difference_in_changes_between_members_as_percent_of_their_mean_size": 2.4}, "PBEsol against HSE06": {"on_each_member's_sign": {"agree": 2, "disagree": 0}, "on_each_pair's_order": {"agree": 1, "disagree": 0}, "mean_difference": -0.27, "mean_absolute_difference_as_percent_of_the_mean_size": 10.3, "mean_absolute_difference_in_changes_between_members_as_percent_of_their_mean_size": 6.5}}}]}